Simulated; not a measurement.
{"formula": "C12H10N4O3", "space_group": "P-1", "property": "orbital make-up of the electronic states", "method": {"name": "r²SCAN+rVV10, with Löwdin's projections of the states", "program": "our DFT code", "known_error": "In our tests on 61 crystals, our DFT code and VASP agreed within 0.05 eV on a centre and 1 point on a share nine times in ten, but another choice of orbitals often changes a share by 10 to 60% of itself, and typically moves a centre by 0.1 eV, or by 0.3 for an early metal's d and 0.7 for a metal's p."}, "notes": ["Our DFT code projects the states on free atoms' orbitals, made orthogonal by Löwdin's method, and our own script averages over energy, so counts and shares are approximate.", "A shell's centre is the mean energy of the middle 80% of its filled states, over all its element's atoms, and its marks are the means around their 10% and 90% points. Its count includes its share of the bonds, so a formally empty shell has one too.", "Energies are from the valence-band top, and states are counted down to −12 eV. A shell may have gaps between its marks, so its centre is a mean and needn't be a level. Weight in a distant band can pull a mark far out, and the centre too.", "The shares of the highest filled and the lowest empty state are means over any states that are degenerate with them. Those within 0.3 eV can differ, since a flatter band nearby can outweigh that state.", "The rest of the states lies in shells that aren't named, such as most elements' outer s, or in no orbital, as between the atoms."], "caution": "Some of these results are doubtful; see the notes after them.", "structure": {"cell": {"a": 6.68, "b": 7.893, "c": 11.266, "alpha": 80.47, "beta": 87.14, "gamma": 67.51}, "sites": [["C", "2i", 0.1469, 0.3146, 0.3843], ["C", "2i", 0.1741, 0.0389, 0.6893], ["C", "2i", 0.2062, 0.0668, 0.5647], ["C", "2i", 0.2312, 0.8586, 0.7478], ["C", "2i", 0.2514, 0.2267, 0.1861], ["C", "2i", 0.2552, 0.1002, 0.1096], ["C", "2i", 0.254, 0.1462, 0.9846], ["C", "2i", 0.2591, 0.3965, 0.1295], ["C", "2i", 0.2587, 0.3149, 0.9317], ["C", "2i", 0.2653, 0.4378, 0.0057], ["C", "2i", 0.3165, 0.7114, 0.6825], ["C", "2i", 0.3405, 0.7539, 0.5599], ["H", "2i", 0.0708, 0.3502, 0.556], ["H", "2i", 0.1025, 0.1575, 0.736], ["H", "2i", 0.2089, 0.8322, 0.8442], ["H", "2i", 0.2542, 0.044, 0.9317], ["H", "2i", 0.2575, 0.4972, 0.184], ["H", "2i", 0.257, 0.3498, 0.8346], ["H", "2i", 0.2726, 0.5704, 0.9671], ["H", "2i", 0.2816, 0.0493, 0.351], ["H", "2i", 0.3641, 0.5681, 0.7251], ["H", "2i", 0.4034, 0.6464, 0.5035], ["O", "2i", 0.0648, 0.484, 0.3498], ["O", "2i", 0.2029, 0.8342, 0.0901], ["O", "2i", 0.3449, 0.8417, 0.2568], ["N", "2i", 0.1464, 0.2472, 0.5048], ["N", "2i", 0.2383, 0.1857, 0.3097], ["N", "2i", 0.2668, 0.9145, 0.1554], ["N", "2i", 0.2882, 0.9274, 0.5019]], "relaxed_in": "r²SCAN+rVV10", "starting_structure": "a measured one from the Crystallography Open Database"}, "values": {"filled_shells": {"C 2p": {"electrons_per_atom": 2.7, "centre_eV": -5.14, "lower_mark_eV": -9.9, "upper_mark_eV": -1.2}, "H 1s": {"electrons_per_atom": 0.7, "centre_eV": -6.25, "lower_mark_eV": -10.2, "upper_mark_eV": -3.6}, "O 2p": {"electrons_per_atom": 4.5, "centre_eV": -3.61, "lower_mark_eV": -8.3, "upper_mark_eV": -1.3}, "N 2p": {"electrons_per_atom": 3.2, "centre_eV": -5.61, "lower_mark_eV": -10.3, "upper_mark_eV": -0.8}}, "shares_within_0.3_eV_of_the_valence_band_top_percent": {"C 2p": 60, "N 2p": 36, "O 2p": 3, "the rest": 1}, "shares_within_0.3_eV_of_the_conduction_band_bottom_percent": {"O 2p": 41, "N 2p": 28, "C 2p": 27, "the rest": 3}, "shares_of_the_highest_filled_state_percent": {"C 2p": 61, "N 2p": 37, "O 2p": 2, "the rest": 1}, "shares_of_the_lowest_empty_state_percent": {"O 2p": 40, "C 2p": 30, "N 2p": 27, "the rest": 3}}, "ground_state": {"method": "r²SCAN+rVV10", "program": "our DFT code", "energy_above_hull_meV_per_atom": 306, "magnetic_order": "none"}, "notes_on_the_results": {"notes": ["What a shell has below the lowest energy that is counted, as in the 2s bands of N, O and F, is left out, so its count can be short. That limit may run through a band here, so the marks and centres of H 1s and N 2p may depend on it.", "The remaining notes are on the crystal's structure and ground state.", "In our tests on crystals of molecules, so narrow a gap in r²SCAN+rVV10 was typically 25 to 40% narrower than HSE06's, which may itself be too narrow."]}, "run_times": {"this_property": ["Our DFT code, r²SCAN+rVV10 single point with density of states (58 atoms, 48 k-points, 360-point k-mesh for the density of states): 1.8 min on 16 vCPUs (AMD EPYC)."]}}